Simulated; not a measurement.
{"formula": "La2ScIr4Ga3", "space_group": "P-4m2", "property": "plasma frequency and Fermi velocity", "method": {"name": "r²SCAN", "program": "The DFT code and BoltzTraP2 26.3.1", "known_error": "In our tests on 28 metals, its plasma frequencies missed the measured ones by 13% in the median and were mostly too high, most of all in the magnets Fe and FeSn, at 1.7 and 2.6 times the measured."}, "notes": ["BoltzTraP2 interpolated the bands from 252 irreducible k-points. The sums over the Fermi surface are at 300 K, without spin–orbit coupling. The plasma frequency is Drude's, unscreened. All electrons are taken to have one mean free path λ, which isn't calculated. Correlations that make electrons heavier are left out."], "values": {"plasma_frequency_eV": 3.14, "rms_fermi_velocity_1e5_m_per_s": 3.65, "resistivity_times_mean_free_path_1e-16_ohm_m2": 19.3, "lowest_plasma_frequency_eV": 2.96, "highest_plasma_frequency_eV": 3.48, "resistivity_times_mean_free_path_along_best_axis_1e-16_ohm_m2": 17.0, "resistivity_times_mean_free_path_along_worst_axis_1e-16_ohm_m2": 20.7}, "structure": {"cell": {"a": 4.249, "c": 10.818}, "sites": [["La", "2g", 0, 0.5, 0.2698], ["Sc", "1a", 0, 0, 0], ["Ir", "1c", 0.5, 0.5, 0.5], ["Ir", "1d", 0, 0, 0.5], ["Ir", "2g", 0, 0.5, 0.8545], ["Ga", "1b", 0.5, 0.5, 0], ["Ga", "2g", 0, 0.5, 0.619]], "relaxed_in": "r²SCAN", "starting_structure": "a calculated one from the Alexandria database"}, "ground_state": {"method": "r²SCAN", "program": "dft", "energy_above_hull_meV_per_atom": 27, "magnetic_order": "none"}, "notes_on_the_results": {"notes": ["The plasma frequency is 2.96 eV in the ab plane and 3.48 along c, with a root mean square of 3.14. On their own k-mesh, these sums have 0.55 states per eV and atom at the Fermi level.", "The resistivity times λ is 20.7 × 10⁻¹⁶ Ω m² in the ab plane and 17.0 along c, with a harmonic mean of 19.3."]}, "run_times": {"this_property": ["r²SCAN single point with band energies (10 atoms, 256 k-points, bands at 50 k-points): 31 s on 4 vCPUs (AMD EPYC).", "r²SCAN single point with band energies, 4 runs (10 atoms, 256 k-points): from 15 s (bands at 112 k-points) to 36 s (bands at 320 k-points) on 16 vCPUs (AMD EPYC), summing to 1.8 min.", "BoltzTraP2, band interpolation and Boltzmann transport, 3 runs (10 atoms, 9 bands): from 4 s (50 irreducible k-points) to 5 s (252 irreducible k-points) on 4 vCPUs (AMD EPYC), summing to 13 s.", "Together these used 31 vCPU-minutes."]}}